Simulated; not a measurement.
{"formula": "Ca2Rh3As4", "space_group": "Fmmm", "property": "orbital make-up of the electronic states", "method": {"name": "r²SCAN, with Löwdin's projections of the states", "program": "our DFT code", "known_error": "In our tests on 61 crystals, our DFT code and VASP agreed within 0.05 eV on a centre and 1 point on a share nine times in ten, but another choice of orbitals often changes a share by 10 to 60% of itself, and typically moves a centre by 0.1 eV, or by 0.3 for an early metal's d and 0.7 for a metal's p."}, "notes": ["Our DFT code projects the states on free atoms' orbitals, made orthogonal by Löwdin's method, and our own script averages over energy, so counts and shares are approximate.", "A shell's centre is the mean energy of the middle 80% of its filled states, over all its element's atoms, and its marks are the means around their 10% and 90% points. Its count includes its share of the bonds, so a formally empty shell has one too.", "Energies are from the Fermi level, and states are counted down to −12 eV, or −17 for As 4s and As 4p. A shell may have gaps between its marks, so its centre is a mean and needn't be a level. Weight in a distant band can pull a mark far out, and the centre too.", "Densities of states are of both spins, and are converged to about 5%, except beside narrow peaks and in dips. Those at the Fermi level are averaged over about 0.1 eV, so beside a steep edge they take in its tail.", "The rest of the states lies in shells that aren't named, such as most elements' outer s, or in no orbital, as between the atoms. Most metals' empty p shells aren't projected on, so their neighbours' counts and shares take in part of that weight.", "The empty d shell of Ca is projected on for the shares, and not for the counts.", "The d shell of Ca is wide enough to take in part of the neighbours' states, so its weight at the Fermi level can be too high."], "caution": "The crystal's structure or ground state is in some doubt; see the notes after the results.", "structure": {"cell": {"a": 5.627, "b": 9.96, "c": 12.436}, "sites": [["Ca", "8i", 0, 0, 0.3617], ["Rh", "4a", 0, 0, 0], ["Rh", "8e", 0.25, 0.25, 0], ["As", "16m", 0, 0.1612, 0.1478]], "relaxed_in": "r²SCAN", "starting_structure": "a calculated one from the Alexandria database"}, "values": {"filled_shells": {"Rh 4d": {"electrons_per_atom": 8.3, "centre_eV": -3.08, "lower_mark_eV": -5.3, "upper_mark_eV": -1.3}, "As 4s": {"electrons_per_atom": 1.7, "centre_eV": -11.31, "lower_mark_eV": -12.7, "upper_mark_eV": -5.5}, "As 4p": {"electrons_per_atom": 3.7, "centre_eV": -3.64, "lower_mark_eV": -5.9, "upper_mark_eV": -1.0}}, "states_at_the_fermi_level_per_eV_per_atom": 0.5, "mean_states_per_eV_per_atom_in_ranges_from_the_fermi_level": {"−1.5 to 0 eV": 0.46, "−0.3 to 0 eV": 0.35, "0 to 0.3 eV": 0.56, "0 to 1.5 eV": 0.5}, "shares_at_the_fermi_level_percent": {"Rh 4d": 51, "As 4p": 36, "Ca 3d": 8, "As 4s": 2, "the rest": 4}, "states_at_the_fermi_level_per_eV_per_atom_of_its_element": {"Ca 3d": 0.17, "Rh 4d": 0.76, "As 4s": 0.02, "As 4p": 0.4}}, "ground_state": {"method": "r²SCAN", "program": "our DFT code", "energy_above_hull_meV_per_atom": 127, "magnetic_order": "ferromagnetic", "kind_of_order_is_decided_in_this_method": false}, "notes_on_the_results": {"notes": ["Within 1.5 eV of the Fermi level the density of states, per eV and atom and averaged over about 0.1 eV, is highest (1.29) at the lower end of that range. Within 1.5 eV of the Fermi level it is lowest (0.16) at −0.35 eV.", "The remaining notes are on the crystal's structure and ground state.", "The magnetic order is undecided, since the lowest states are too close to rank with confidence. DFT often gives a metal weak moments that the real one lacks, so this one's may not be real."]}, "run_times": {"this_property": ["Our DFT code, r²SCAN single point with density of states, 2 runs (9 atoms, 8×8×8 k-mesh, 15×15×15 k-mesh for the density of states, spin-polarised): 80 s to 2.2 min each on 16 vCPUs.", "Of these, the runs added for the analysis of the shells (methods run: r²SCAN) used 36 vCPU-minutes.", "Of these, the runs added for the analysis of the Fermi level (methods run: r²SCAN) used 21 vCPU-minutes.", "A calculation may also rest on runs that weren't added for it."]}}